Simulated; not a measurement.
{"formula": "Ni3Ga2Al2", "space_group": "R-3m", "property": "optical response and colour of a metal", "method": {"name": "r²SCAN", "program": "dft", "known_error": "In our tests on 21 metals, its reflectance near 633 nm missed the measured one by 4 percentage points in the median, but by 19 to 28 in copper, TiN and AuAl₂, and in an earlier test by 38 in VN."}, "notes": ["The spectrum is that of independent particles, without local fields or spin–orbit coupling. The free electrons' damping isn't calculated, but taken as 0.1 eV. The transitions between bands are smeared by 0.1 eV, and their lifetimes, which would smooth peaks and dips, are left out.", "A reflectance is a flat surface's at normal incidence, and the colour is that of its mirror reflection in daylight. They and ε are means over polarisations. The film is free-standing and has that mean ε, and the sunlight is AM1.5G. The sphere is far smaller than the wavelength, and a value for a range is a mean over photon energy.", "The lowest plasmon is taken as the first energy at which ε₁ rises through zero with an ε₂ under 2, or under 5 if that zero is sharp. The strongest peak of energy loss can lie far higher. Over 8 eV ε₁ often grazes zero, so the plasmon can be many eV wide, and another zero could have counted. Its energy hasn't been tested against measurement."], "structure": {"cell": {"a": 4.031, "c": 19.341}, "sites": [["Ni", "3a", 0, 0, 0], ["Ni", "6c", 0, 0, 0.2538], ["Ga", "6c", 0, 0, 0.1292], ["Al", "6c", 0, 0, 0.3793]], "relaxed_in": "r²SCAN", "starting_structure": "a calculated one from the Alexandria database"}, "values": {"unscreened_plasma_energy_of_free_electrons_eV": 5.88, "least_unscreened_plasma_energy_over_polarisations_eV": 5.43, "polarisation_of_plasmon_and_onset": "across c", "lowest_plasmon_eV": 16.84, "interband_onset_eV": null, "reflectance_percent": {"450 nm": 40, "550 nm": 43, "633 nm": 53, "650 nm": 57}, "permittivity_at_633_nm": {"ε1": -4.4, "ε2": 9.3}, "interband_ε2": {"0.5 eV": 43, "0.75 eV": 42, "1 eV": 24, "1.25 eV": 20, "1.5 eV": 17, "2 eV": 8.9, "3 eV": 11, "5 eV": 9.6}, "plasmonic_quality_−ε1/ε2_at_633_nm": 0.48, "colour_CIELAB": {"L*": 72, "a*": 6, "b*": 5, "C*": 8}, "sunlight_absorbed_by_an_opaque_piece_percent": 39, "daylight_through_a_10_nm_film_percent": 41, "width_of_hyperbolic_range_eV": 0.0, "absorption_of_a_small_sphere_in_water_um2_per_um3": {"400 to 700 nm": 22, "700 to 1350 nm": 5.5}, "mean_interband_ε2_from_800_to_2500_nm": 28}, "ground_state": {"method": "r²SCAN", "program": "dft", "energy_above_hull_meV_per_atom": 35, "magnetic_order": "none"}, "notes_on_the_results": {"notes": ["The free electrons' plasma energy is 5.88 eV (6.1 across c and 5.4 along c). The plasmon is given for light polarised across c, where the crystal conducts best. That polarisation's ε₁ first rises through zero at 2.19 eV, but with an ε₂ of 9.3 that is too damped to count as a plasmon. The lowest zero that is sharp, or has little loss, is the plasmon at 16.84 eV.", "Up to 8 eV, the mean ε₂ of the transitions between bands has a local peak of 17 at 4.1 eV. For light polarised across c, the ε₂ of the transitions between bands is already over 1 at 0.3 eV, the lowest energy that is looked at, so no onset is given. A clear window, in which it stays under 1 just above the plasmon, is looked for only where the plasmon lies under 5 eV.", "At 633 nm, depending on the polarisation, it reflects 52% across c and 56% along c, a contrast of 5 points by the unrounded values.", "Between 0.5 and 5 eV, a small sphere of it in water absorbs with its most prominent peak at 3.32 eV, where its cross-section for each volume is 27 μm² per μm³ and ε is 1.1 + 9.7i for the polarisation that absorbs most. By 5 eV that cross-section has risen further, to 51. The sphere's plasmon needs ε₁ near −3.5 and a small ε₂.", "From 2.19 eV to 2.46 eV, ε₁ is negative for one polarisation and positive for another, and that is the widest of several such stretches. But to count as hyperbolic it has to be larger in size than ε₂ in both, and no such range is 0.05 eV wide. Within that stretch it comes nearest at 2.35 eV, where ε is 1.3 + 9.9i across c and −1.3 + 9.6i along c."]}, "run_times": {"this_property": ["r²SCAN single point with independent-particle optics (7 atoms, 864 k-points, 90 bands, k·p interpolation between the k-points): 70 s on 4 vCPUs (AMD EPYC)."]}}